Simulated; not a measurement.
{"formula": "PbTe3", "space_group": "Im-3m", "property": "Bader charges", "method": {"name": "r²SCAN+rVV10, with Bader's analysis of the density", "program": "our DFT code", "known_error": "In our tests on over 100 crystals, our DFT code's and VASP's mean charges of an element differed by 0.01 e in the median, and by about 0.3 e at most, in perchlorates, where our DFT code's match a calculation with all the electrons."}, "notes": ["A Bader charge is not an oxidation state: in a salt it's usually smaller, and in an alloy it also counts how the atoms share the space.", "Our own script averages the atoms' charges, and gives any maximum of the density on a bond between two like atoms of a non-metal or metalloid to those atoms.", "Electrons between the atoms, as in an electride, count as an atom's unless the density has a maximum there.", "The values leave out spin–orbit coupling."], "caution": "The crystal's structure or ground state is in some doubt; see the notes after the results.", "structure": {"cell": {"a": 6.426}, "sites": [["Pb", "2a", 0, 0, 0], ["Te", "6b", 0, 0.5, 0.5]], "relaxed_in": "r²SCAN+rVV10", "starting_structure": "a calculated one from the Alexandria database"}, "values": {"mean_charges_e": {"Pb": 0.71, "Te": -0.24}, "mean_basin_volumes_Å3": {"Pb": 27.6, "Te": 35.0}}, "ground_state": {"method": "r²SCAN+rVV10", "program": "our DFT code", "energy_above_hull_meV_per_atom": 72, "magnetic_order": "none"}, "notes_on_the_results": {"notes": ["The remaining notes are on the crystal's structure and ground state.", "Another structure of this formula, one from Alexandria in space group P4/mmm, lies 9 meV per atom below the crystal.", "Spin–orbit coupling takes the ground state's density of states at the Fermi level from 0.36 to 0.43 per eV per atom."]}, "run_times": {"this_property": ["Our DFT code, r²SCAN+rVV10 single point with Bader charges (4 atoms, 12×12×12 k-mesh): 22 s on 4 vCPUs (AMD EPYC)."]}}